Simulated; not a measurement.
{"title": "Ga(CH₃)₃(g) → Ga(CH₃)₂* + CH₃*, at the two atoms of one dimer (bare As and bare As) on GaAs(001)-β2(2×4)", "sort": "dissociative adsorption", "process": "epitaxy on GaAs from the vapour, or its doping, pretreatment or contamination", "equation": "Ga(CH₃)₃(g) → Ga(CH₃)₂* + CH₃*", "surface": "GaAs(001)-β2(2×4): two As dimers on top and one in a trench. It is clean. The site is the two atoms of one dimer (As and As), which are bare. That dimer is a top one. In the equation, * marks a group on the surface.", "molecules": ["trimethylgallium"], "series": [{"series": "dissociative adsorption, as the face changes (reaction: Ga(CH₃)₃(g) → Ga(CH₃)₂* + CH₃*; crystal: GaAs; cover of the other sites: none)", "what_changes": "the face", "here": "(001)-β2(2×4), at the two atoms of one dimer (bare As and bare As)"}, {"series": "dissociative adsorption, as the reaction changes (crystal: GaAs; face: (001)-β2(2×4); cover of the other sites: none; at the two atoms of one dimer (bare As and bare As))", "what_changes": "the reaction", "here": "Ga(CH₃)₃(g) → Ga(CH₃)₂* + CH₃*"}, {"series": "dissociative adsorption, as the crystal changes (reaction: Ga(CH₃)₃(g) → Ga(CH₃)₂* + CH₃*; face: (001)-β2(2×4); cover of the other sites: none; at the two atoms of one dimer (bare As and bare As))", "what_changes": "the crystal", "here": "GaAs"}, {"series": "dissociative adsorption, as the site changes (reaction: Ga(CH₃)₃(g) → Ga(CH₃)₂* + CH₃*; crystal: GaAs; face: (001)-β2(2×4); cover of the other sites: none)", "what_changes": "the site", "here": "at the two atoms of one dimer (bare As and bare As)"}], "method": {"slab": "The slab has 7 atomic layers, and was built at the bulk's r²SCAN+rVV10 lattice constants. Its lowest two layers are held, as is the underside's ending of H on three dangling bonds in four. The top's reconstruction and cover were chosen, and weren't tested against others. For this record DFT relaxed all but the 56 held atoms of the slab's 124 (Ga₄₄As₅₆H₂₄), in a periodic cell of 15.97 by 15.97 Å at 90° (2.55 nm²) that is 27.5 Å high.", "dft": "Plane-wave PAW DFT in our DFT code, with a cutoff of 510 eV (around which the plane waves fade out), the single k-point (0.25, 0.25), Gaussian smearing of 0.02 eV and a dipole correction. Each gas is one molecule in a box, at the same cutoff. Structures were converged on r²SCAN+rVV10's own forces, to 0.03 eV/Å unless a doubt says otherwise, by our optimiser, in which a learned potential only chooses the next point. Each energy is then a single point with a search for lower electronic states, magnetic ones included. The values in HSE06-D3(BJ), rev-vdW-DF2 and RPBE are such single points on r²SCAN+rVV10's structures, and not those methods' own minima or saddles. RPBE has no dispersion term, so can put a state that dispersion binds, as it does a large adsorbed molecule, far too high.", "search": "Paths were searched with the potential PET-MAD (PET-MAD-S 1.6, learned from r²SCAN without spin), with D3(BJ) added. From 2 choices of reacting atoms it relaxed 112 poses with the bonds half made, tried to climb from 16 of them to saddles, and drove the bonds from 10 other starts, and found 9 paths, repeats included. 3 of the lowest paths were then tried in DFT. The record gives one that runs downhill from the gas if there is one, and otherwise the lowest, preferring those without side reactions. Each saddle has a negative curvature in DFT, and was followed down on both sides. A lower path, or another reaction altogether, may exist. Any barrier between the gas and the path's start wasn't searched for in DFT.", "zero_point_terms": "They are harmonic, from the vibrations of 19 atoms at and around the reacting bonds, with all the others held. Each is for r²SCAN+rVV10's own states, and needn't suit a method whose value is between others.", "warnings": "The optimiser's points go through the program's interface for dynamics, which can warn of a trajectory's energy whenever the search jumps to an unrelated structure. A real change of electronic state at a given structure shows against its single point, and is then listed as a doubt."}, "known_errors": ["This sort of step missed our check against measurements. Against 3 measured activation energies of hydrides' and HCl's sticking on Si(001) and Ge(001), with zero-point terms added and the lowest of our mechanisms for each, r²SCAN+rVV10 was off by 0.33 eV on average (98% of their mean size), and too low in each. On the same structures the error was 0.26 eV (77%) in HSE06-D3(BJ), 0.21 eV (62%) in rev-vdW-DF2, 0.19 eV (57%) in RPBE. An apparent activation energy of sticking is only a rough measure of the saddle's energy from the gas.", "In 94 random steps of this kind, a second search with two to four times the tries found a path more than 0.1 eV lower, or one with no barrier, in 6, where barriers averaged 1.0 eV. Six slower ones hadn't ended, and neither search can find a mechanism that wasn't among its routes.", "On our structures, mostly of non-metals, VASP's single points repeated 133 of r²SCAN+rVV10's barriers to 0.008 eV on average (1% of their mean size), and 159 reaction energies to 0.012 eV (1%). A finer k-mesh moved such values by under 0.01 eV on average (under 1%), and by 0.17 eV at most.", "Energies are electronic ones, extrapolated to no smearing, with no zero-point, thermal or entropy terms and no spin–orbit coupling. They hold for this slab and coverage, and the slab's size wasn't varied for this case."], "doubts": ["Some of these results are doubtful; see the notes after them."], "reacting_bonds": {"site_and_mechanism": "Ga(CH₃)₂ goes to a surface As atom and CH₃ to the other", "bonds_to_form": ["Ga125–As4", "C126–As6"], "bonds_to_break": ["Ga125–C126"], "bonds_free_to_break_or_stay": ["As4–As6"]}, "outcome": "One saddle was found on the path.", "values": [{"quantity": "barrier", "definition": "The energy of the saddle less that of the path's start.", "eV": {"r²SCAN+rVV10": 1.29, "HSE06-D3(BJ)": 1.37, "rev-vdW-DF2": 1.28, "RPBE": 1.41}, "agreement": "The slab's 3 methods with dispersion span 0.09 eV, or 7% of r²SCAN+rVV10's value.", "zero_point_term_to_add_eV": {"r²SCAN+rVV10": 0.01}}, {"quantity": "saddle's energy from the gas", "definition": "The energy of the saddle less that of the reactants apart. It's negative where the saddle lies below the gas's level.", "eV": {"r²SCAN+rVV10": 0.68, "HSE06-D3(BJ)": 0.61, "rev-vdW-DF2": 0.76, "RPBE": 1.6}, "agreement": "The slab's 3 methods with dispersion agree on the sign, and span 0.15 eV, or 22% of r²SCAN+rVV10's value. RPBE, without dispersion, has the same sign as r²SCAN+rVV10.", "zero_point_term_to_add_eV": {"r²SCAN+rVV10": 0.04}}, {"quantity": "reverse barrier", "definition": "The energy of the saddle less that of the path's end.", "eV": {"r²SCAN+rVV10": 1.95, "HSE06-D3(BJ)": 2.08, "rev-vdW-DF2": 1.76, "RPBE": 1.77}, "agreement": "The slab's 3 methods with dispersion span 0.32 eV, or 16% of r²SCAN+rVV10's value.", "zero_point_term_to_add_eV": {"r²SCAN+rVV10": -0.04}}, {"quantity": "largest rise", "definition": "Each method's own largest rise from one state to a later one, between the reactants and the products, among the states that it calculated. In r²SCAN+rVV10 it's from the path's start to the saddle.", "eV": {"r²SCAN+rVV10": 1.29, "HSE06-D3(BJ)": 1.37, "rev-vdW-DF2": 1.28, "RPBE": 1.6}, "agreement": "The slab's 3 methods with dispersion span 0.09 eV, or 7% of r²SCAN+rVV10's value.", "zero_point_term_to_add_eV": {"r²SCAN+rVV10": 0.01}}, {"quantity": "adsorption energy", "definition": "The energy of the path's start less that of the reactants apart. It's negative where the gas binds, before it reacts. Only places near the reacting sites were searched.", "eV": {"r²SCAN+rVV10": -0.61, "HSE06-D3(BJ)": -0.76, "rev-vdW-DF2": -0.51, "RPBE": 0.2}, "agreement": "The slab's 3 methods with dispersion agree on the sign, and span 0.25 eV, or 41% of r²SCAN+rVV10's value. RPBE, without dispersion, has the opposite sign to r²SCAN+rVV10.", "zero_point_term_to_add_eV": {"r²SCAN+rVV10": 0.03}}, {"quantity": "reaction energy", "definition": "The energy of the path's end less that of the reactants apart. It's negative where the step releases energy. The product is the minimum in which this path ends, and may not be the lowest.", "eV": {"r²SCAN+rVV10": -1.27, "HSE06-D3(BJ)": -1.46, "rev-vdW-DF2": -1.0, "RPBE": -0.17}, "agreement": "The slab's 3 methods with dispersion agree on the sign, and span 0.46 eV, or 36% of r²SCAN+rVV10's value. RPBE, without dispersion, has the same sign as r²SCAN+rVV10.", "zero_point_term_to_add_eV": {"r²SCAN+rVV10": 0.08}}], "rate_constants": {"about": "log₁₀ of rates in s⁻¹ over one saddle at one site, by harmonic transition-state theory. Each takes its method's energies, and r²SCAN+rVV10's quantum vibrations of the atoms that the zero-point terms cover, with those under 50 cm⁻¹ raised to that. The spread is that of the methods with dispersion. It isn't the whole error, since tunnelling, other paths, anharmonic motion and the other atoms' entropy are left out. None is given where a barrier is too low for the theory, or from a molecule that the method binds by under 3kT. They haven't been checked against measurements, and aren't rates of growth or etching.", "tables": [{"of": "From the gas over the saddle. It's for a free site and an ideal gas at 1 Torr, and holds while adsorbed molecules mostly desorb again. None is given where they would mostly fill the site.", "rates": [{"celsius": 400, "log10_per_second": {"r²SCAN+rVV10": -4.8, "HSE06-D3(BJ)": -4.3, "rev-vdW-DF2": -5.4, "RPBE": -11.7}, "spread_in_decades": 1.1}, {"celsius": 550, "log10_per_second": {"r²SCAN+rVV10": -3.7, "HSE06-D3(BJ)": -3.3, "rev-vdW-DF2": -4.2, "RPBE": -9.4}, "spread_in_decades": 0.9}, {"celsius": 700, "log10_per_second": {"r²SCAN+rVV10": -2.9, "HSE06-D3(BJ)": -2.6, "rev-vdW-DF2": -3.3, "RPBE": -7.7}, "spread_in_decades": 0.7}]}, {"of": "From the path's start over the saddle. The molecule can desorb instead, so this doesn't rank gases by how readily they react.", "rates": [{"celsius": 400, "log10_per_second": {"r²SCAN+rVV10": 3.0, "HSE06-D3(BJ)": 2.4, "rev-vdW-DF2": 3.1, "RPBE": null}, "spread_in_decades": 0.7}, {"celsius": 550, "log10_per_second": {"r²SCAN+rVV10": 4.8, "HSE06-D3(BJ)": 4.3, "rev-vdW-DF2": 4.9, "RPBE": null}, "spread_in_decades": 0.6}, {"celsius": 700, "log10_per_second": {"r²SCAN+rVV10": 6.0, "HSE06-D3(BJ)": 5.6, "rev-vdW-DF2": 6.1, "RPBE": null}, "spread_in_decades": 0.5}]}, {"of": "Backwards from the path's end over the saddle.", "rates": [{"celsius": 400, "log10_per_second": {"r²SCAN+rVV10": -1.2, "HSE06-D3(BJ)": -2.2, "rev-vdW-DF2": 0.2, "RPBE": 0.1}, "spread_in_decades": 2.4}, {"celsius": 550, "log10_per_second": {"r²SCAN+rVV10": 1.4, "HSE06-D3(BJ)": 0.6, "rev-vdW-DF2": 2.6, "RPBE": 2.5}, "spread_in_decades": 2.0}, {"celsius": 700, "log10_per_second": {"r²SCAN+rVV10": 3.2, "HSE06-D3(BJ)": 2.6, "rev-vdW-DF2": 4.2, "RPBE": 4.1}, "spread_in_decades": 1.6}]}]}, "states": {"about": "All of these are r²SCAN+rVV10's, unless a key names another method. An atom's number is its place in the cell, and a bonded neighbour is any atom within about 1.3 times the sum of the covalent radii, which at a saddle can be a mere contact. Energies count from the surface before the step, with any arriving gas far away. An imaginary wavenumber is from DFT's curvature along a direction that the optimiser's model gave, so its size is a lower limit. Bader's charges are left out where their basins were doubtful, and on a slab with covalent bonds between like atoms, where their signs can mislead. Löwdin's are on another scale, and are too positive by the electrons that their orbitals miss, as their mean shows. A slab's gap and edges are those of the whole thin slab at its k-points, surface states and underside included, so they aren't the material's own. Those points omit Γ, so they can overstate even the slab's gap, and serve only to compare states. Where a molecule has no bound empty level, its LUMO is a state of its box. The dipole is the whole cell's, and is positive where its positive end is on top.", "in_order": [{"state": "the surface before the step", "is": "a minimum", "lengths_Å": {"As4–As6": 2.51}, "bonded_neighbours_Å": {"As4": "Ga14 2.39, Ga13 2.52, As6 2.51", "As6": "Ga17 2.39, Ga16 2.52, As4 2.51"}, "loewdin_charges_e": {"As4": -0.03, "As6": -0.03, "mean of all atoms": 0.03}, "gap_eV": {"r²SCAN+rVV10": 1.57, "HSE06-D3(BJ)": 2.01}, "band_edges_from_the_vacuum_eV": {"r²SCAN+rVV10": {"highest_filled": -5.35, "lowest_empty": -3.77}, "HSE06-D3(BJ)": {"highest_filled": -5.56, "lowest_empty": -3.55}}, "dipole_e_Å": -0.84}, {"state": "the arriving gas", "is": "a molecule of GaC₃H₉", "lengths_Å": {"Ga125–C126": 1.96}, "bonded_neighbours_Å": {"Ga125": "C130 1.96, C126 1.96, C134 1.96", "C126": "H128 1.09, H129 1.09, H127 1.09, Ga125 1.96"}, "loewdin_charges_e": {"Ga125": 0.96, "C126": -0.8, "mean of all atoms": 0.03}, "homo_lumo_gap_eV": {"r²SCAN+rVV10": 5.45, "HSE06-D3(BJ)": 6.18}}, {"state": "the path's start", "is": "a minimum", "energy_eV": -0.61, "lengths_Å": {"Ga125–As4": 4.49, "C126–As6": 3.53, "Ga125–C126": 1.99, "As4–As6": 2.5}, "bonded_neighbours_Å": {"As4": "Ga14 2.39, Ga13 2.53, As6 2.50", "As6": "Ga17 2.39, Ga16 2.51, Ga125 2.74, As4 2.50", "Ga125": "C134 1.97, C130 1.97, C126 1.99, As6 2.74", "C126": "H129 1.09, H127 1.09, H128 1.10, Ga125 1.99"}, "loewdin_charges_e": {"As4": -0.02, "As6": 0.04, "Ga125": 0.74, "C126": -0.76, "mean of all atoms": 0.03}, "gap_eV": {"r²SCAN+rVV10": 1.57, "HSE06-D3(BJ)": 2.01}, "dipole_e_Å": -1.05, "other_bonds_since_the_reactants": "As6–Ga125 formed"}, {"state": "the saddle", "is": "a saddle", "energy_eV": 0.68, "lengths_Å": {"Ga125–As4": 4.2, "C126–As6": 2.25, "Ga125–C126": 2.44, "As4–As6": 3.04}, "angles_deg": {"C126–Ga125–As4": 101, "As6–As4–Ga125": 34, "Ga125–C126–As6": 61, "As4–As6–C126": 163}, "imaginary_wavenumber_per_cm": 153, "bonded_neighbours_Å": {"As4": "Ga14 2.31, Ga13 2.41, As6 3.04", "As6": "C126 2.25, Ga125 2.39, Ga17 2.42, Ga16 2.53, As4 3.04", "Ga125": "C134 1.94, C130 1.95, C126 2.44, As6 2.39", "C126": "H128 1.09, H129 1.09, H127 1.10, As6 2.25, Ga125 2.44"}, "loewdin_charges_e": {"As4": -0.27, "As6": 0.16, "Ga125": 0.78, "C126": -0.65, "mean of all atoms": 0.03}, "gap_eV": {"r²SCAN+rVV10": 1.05, "HSE06-D3(BJ)": 1.43}, "dipole_e_Å": -0.29, "other_bonds_since_the_reactants": "As6–Ga125 formed"}, {"state": "the path's end", "is": "a minimum", "energy_eV": -1.27, "lengths_Å": {"Ga125–As4": 2.48, "C126–As6": 1.97, "Ga125–C126": 3.72, "As4–As6": 4.08}, "bonded_neighbours_Å": {"As4": "Ga14 2.34, Ga13 2.44, Ga125 2.48", "As6": "C126 1.97, Ga17 2.38, Ga16 2.47, Ga125 2.57", "Ga125": "C134 1.97, C130 1.98, As4 2.48, As6 2.57", "C126": "H128 1.09, H127 1.09, H129 1.09, As6 1.97"}, "loewdin_charges_e": {"As4": -0.17, "As6": 0.23, "Ga125": 0.52, "C126": -0.59, "mean of all atoms": 0.03}, "gap_eV": {"r²SCAN+rVV10": 1.54, "HSE06-D3(BJ)": 1.99}, "dipole_e_Å": -0.69, "other_bonds_since_the_reactants": "As6–Ga125 formed"}]}, "structures": {"about": "Positions in Å of the reacting groups and the atoms that hold them, with the vacuum along +z. The slab is periodic in its plane, so two bonded atoms may be printed a cell apart. The minima and saddles are r²SCAN+rVV10's.", "the path's start": "As4 8.02 6.70 15.61; As6 8.00 9.19 15.53; Ga13 6.07 6.18 14.09; Ga14 9.47 6.13 13.80; Ga16 6.03 9.78 14.09; Ga17 9.50 9.86 13.81; Ga125 7.69 10.54 17.91; C126 6.35 11.83 17.21; H127 6.40 12.76 17.79; H128 6.58 12.11 16.17; H129 5.33 11.45 17.25; C130 9.54 11.19 18.08; H131 9.64 11.79 18.99; H132 10.26 10.38 18.14; H133 9.82 11.84 17.24; C134 7.04 9.00 18.96; H135 7.80 8.23 19.09; H136 6.75 9.34 19.96; H137 6.16 8.54 18.50", "the saddle": "As4 8.00 6.44 15.66; As6 7.94 9.47 15.56; Ga13 6.12 6.11 14.18; Ga14 9.42 6.02 13.89; Ga16 5.93 9.79 14.07; Ga17 9.58 9.86 13.83; Ga125 8.37 10.00 17.85; C126 7.77 11.64 16.15; H127 8.33 12.09 16.98; H128 8.17 12.10 15.25; H129 6.71 11.86 16.27; C130 10.26 10.23 18.24; H131 10.40 10.81 19.15; H132 10.73 9.25 18.38; H133 10.76 10.73 17.41; C134 6.74 9.93 18.91; H135 6.56 8.91 19.23; H136 6.83 10.56 19.80; H137 5.89 10.26 18.31", "the path's end": "As4 7.97 5.59 15.67; As6 7.94 9.67 15.54; Ga13 6.09 6.08 14.19; Ga14 9.44 5.97 13.90; Ga16 5.97 9.86 14.08; Ga17 9.54 9.98 13.82; Ga125 8.34 7.62 17.05; C126 7.92 11.29 16.66; H127 8.74 11.25 17.37; H128 8.01 12.19 16.04; H129 6.97 11.32 17.19; C130 10.27 7.79 17.44; H131 10.49 8.68 18.03; H132 10.61 6.92 18.00; H133 10.86 7.84 16.52; C134 6.94 7.83 18.41; H135 6.90 6.93 19.03; H136 7.15 8.68 19.06; H137 5.95 7.98 17.97"}, "notes_on_the_results": {"doubts": ["One of the potential's lowest adsorbed complexes reacted as DFT relaxed it, by this step or another, so there may be a way with no barrier, or a deeper well before the saddle."]}, "run_times": ["relaxations with the learned potential PET-MAD and D3(BJ) (124 atoms): 31 s on 8 vCPUs (AMD EPYC).", "search for the step's paths with the learned potential PET-MAD and D3(BJ) (137 atoms): 2,445 s on 16 vCPUs (AMD EPYC).", "r²SCAN+rVV10 relaxation in our DFT code, with the learned potential PET-MAD choosing the steps, 3 runs (124 to 137 atoms): 123 to 948 s each on 16 vCPUs (AMD EPYC, Intel Xeon).", "r²SCAN+rVV10 single point in our DFT code, with a search for lower electronic states, 6 runs (124 to 137 atoms): 240 to 456 s each on 16 vCPUs (AMD EPYC, Intel Xeon, Intel Xeon 6975P-C).", "r²SCAN+rVV10 relaxation of a molecule in our DFT code, with the learned potential PET-MAD choosing the steps (13 atoms): 19 s on 8 vCPUs (AMD EPYC).", "r²SCAN+rVV10 single point of a molecule in our DFT code, with a search for lower electronic states (13 atoms): 30 s on 8 vCPUs (AMD EPYC).", "r²SCAN+rVV10 search for saddles and their ends in our DFT code, with the learned potential PET-MAD choosing the steps (137 atoms): 1,681 s on 16 vCPUs (AMD EPYC).", "rev-vdW-DF2 single point of a molecule in our DFT code, with a search for lower electronic states (13 atoms): 15 s on 8 vCPUs (AMD EPYC).", "RPBE single point of a molecule in our DFT code, with a search for lower electronic states (13 atoms): 14 s on 8 vCPUs (AMD EPYC).", "HSE06-D3(BJ) single point of a molecule in our DFT code, with a search for lower electronic states (13 atoms): 25 s on 8 vCPUs (AMD EPYC).", "rev-vdW-DF2 single point in our DFT code, with a search for lower electronic states (124 atoms): 261 s on 16 vCPUs (AMD EPYC).", "RPBE single point in our DFT code, with a search for lower electronic states (124 atoms): 142 s on 16 vCPUs (AMD EPYC).", "a run of our DFT code that needed more memory, 2 runs (124 to 137 atoms): 432 to 1,332 s each on 16 vCPUs (AMD EPYC, Intel Xeon).", "HSE06-D3(BJ) single point in our DFT code, with a search for lower electronic states (124 atoms): 2,508 s on 32 vCPUs (Intel Xeon).", "rev-vdW-DF2 single points on 3 structures in our DFT code, with a search for lower electronic states (137 atoms): 1,258 s on 16 vCPUs (Intel Xeon).", "RPBE single points on 3 structures in our DFT code, with a search for lower electronic states (137 atoms): 534 s on 16 vCPUs (AMD EPYC).", "HSE06-D3(BJ) single points on 3 structures in our DFT code, with a search for lower electronic states (137 atoms): 6,261 s on 32 vCPUs (AMD EPYC 9755).", "r²SCAN+rVV10 force constants by finite differences in our DFT code, 4 runs (124 to 137 atoms): 1,491 to 5,978 s each on 16 vCPUs (AMD EPYC, Intel Xeon, Intel Xeon 6975P-C).", "r²SCAN+rVV10 force constants by finite differences in our DFT code (13 atoms): 217 s on 8 vCPUs (AMD EPYC)."]}